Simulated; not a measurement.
{"material": "amorphous SiO₂/largely crystalline HfO₂ with an oxide layer of 75% Lu and 25% Gd", "family": "dipole layers between amorphous silica and largely crystalline hafnia", "design": {"dopant": "Lu", "codopant": "Gd", "share": 25}, "added_cations_1e14_per_cm2": {"Gd": 1.81, "Lu": 5.44}, "method": "Learned potentials made this structure. NEP89 quenched the two films, and PET-MAD relaxed them, and then, with every mass set to 25 u, melted the middle of the stack at 5000 K, held it at 3200 K for 4.5 ps, cooled it to 1400 K in 9 ps and then to 100 K, and relaxed it. r²SCAN in VASP at 420 eV (PAW, Γ point, dipole correction) then relaxed it for up to 12 steps, towards 0.12 eV/Å. Atoms tagged 0 stayed where the potentials put them, and those tagged 2 moved as one body. A threshold shift is the vacuum step of a blank, which is the same stack with a layer of HfO₂, less this stack's. The learned potential is poor for open 4f shells, so it melted Y in place of Gd, and only the DFT relaxation tells the two apart. There Gd is trivalent, with its 4f electrons held in the core, so their levels are left out of the gap. Our DFT code has no PAW file of Eu, Gd or Yb with 4f in the core, so VASP calculated these cells. The undoped ones are our DFT code's.", "check_against_measurements": "This method missed its check: for six elements, differences between mean shifts were 0.32 V off, where 0.25 was allowed and predicting no change gives 0.44. That supports a large change's direction, and not its size. The other quantities are unchecked. Measured with Gd alone, in other stacks: about −0.35 V from a cap of unknown dose, though +0.11 V without the gate's silicon overlayer (Caraveo-Frescas et al., Applied Physics Letters, 2012). No measured shift was compared for Lu.", "limits": "There is no silicon channel, gate metal or fixed charge, and the layer was put at the interface by hand. The potentials have no explicit long-range electrostatics. PET-MAD's energies favour large dipoles more than r²SCAN's do, so it probably exaggerates differences between layers. The slab's free faces can set its gap. The melt's height is fixed by an assumed volume for each oxide, which the added thickness mostly repeats.", "note": "This is one small glass. Its step scatters from glass to glass by 0.6 to 1.2 V, depending on the layer, so only the mean of many is a prediction. A state's shares are of its weight inside VASP's PAW spheres, and another division would give other shares.", "zero_of_the_shifts": "The blank only adds HfO₂ to HfO₂, which should shift nothing, yet its vacuum step lies 0.26 ± 0.05 V from that of the stack with no layer, for an unknown cause. So the zero of these shifts is unsure by about that much, and those from the blank were mostly more negative than the measured ones.", "threshold_shift_of_all_cells_V": {"mean": -0.373, "standard_error": 0.072, "cells": 128, "mean_from_the_stack_with_no_layer": -0.108}, "r2SCAN": {"vacuum_step_hafnia_less_silica_eV": -0.017, "slab_gap_eV": 3.137, "highest_filled_state_shares": {"O": 0.94, "Si": 0.0, "Hf": 0.06, "Lu": 0.0, "Gd": 0.0}, "lowest_empty_state_shares": {"O": 0.51, "Si": 0.42, "Hf": 0.0, "Lu": 0.0, "Gd": 0.07}, "threshold_shift_V": -1.627, "largest_force_left_eV_per_angstrom": 0.603, "dopants": {"Gd": {"effective_coordination_number": 5.18, "oxygen_bond_angstrom": 2.297, "share_of_its_oxygens_on_Si": 0.89, "share_of_its_oxygens_on_Hf": 0.22}, "Lu": {"effective_coordination_number": 4.94, "oxygen_bond_angstrom": 2.175, "share_of_its_oxygens_on_Si": 0.42, "share_of_its_oxygens_on_Hf": 0.67}}, "Si_O_Si_bridges": 39, "oxygens_on_one_Si": 17, "O_O_bonds": 0}, "structure_from_the_learned_potentials": {"cell_angstrom": [10.5, 10.5, 29.0], "elements": "O O O O O O Si Si Si O O O Si O Si Si Si Si O O O O O Si O O O Si O O Si O O O Si O O O Si O O Si O O O O O Si Si O Si O O O O O Si O O Si O Si O Si Si Si O O Si O O O O Hf Hf O Hf Hf O O Hf O O O Hf O O O O O O O Hf O Hf O O O O O Hf Hf O O O Hf Hf Hf O Hf O Hf O O O Hf O Hf O O O O O Hf O O O O O Hf O O Hf O Hf O O O Hf O O Hf Hf O O O O O O Lu Lu O O Lu O Lu Lu O Gd Lu O O Gd O", "tags": "11001100000011010001100001110101101101101100000100001011100001010101011112222112122221212122212121222122211211112112121221211112221211111111221211111111111111111111", "positions_angstrom": [[8.509, 6.804, 12.58], [10.346, 2.779, 13.182], [2.245, 6.961, 5.858], [9.739, 0.756, 5.072], [1.376, 0.987, 10.887], [7.42, 10.22, 9.753], [4.377, 3.445, 6.64], [8.325, 4.834, 6.42], [2.793, 5.748, 6.787], [3.972, 4.904, 6.008], [1.731, 2.239, 8.71], [9.006, 8.667, 5.4], [0.383, 5.196, 15.84], [3.372, 5.975, 10.909], [6.05, 4.673, 8.648], [8.514, 0.686, 10.47], [5.438, 9.182, 6.476], [8.047, 7.608, 6.197], [8.058, 1.578, 6.843], [0.208, 3.336, 10.567], [4.869, 6.287, 13.98], [2.16, 9.079, 7.609], [0.265, 2.458, 6.648], [9.608, 6.411, 8.431], [4.755, 3.789, 8.2], [7.09, 3.807, 9.492], [2.262, 3.53, 12.153], [0.595, 10.044, 11.241], [3.973, 8.956, 5.801], [6.762, 4.799, 15.253], [6.451, 1.424, 6.72], [7.672, 1.874, 11.199], [0.068, 5.234, 12.141], [10.213, 9.863, 7.279], [9.102, 5.713, 11.582], [8.04, 4.442, 11.771], [1.187, 9.284, 5.201], [5.566, 6.049, 9.354], [2.34, 9.851, 13.838], [9.506, 5.06, 7.533], [9.29, 6.127, 9.994], [0.613, 3.699, 12.137], [5.422, 9.258, 8.119], [1.712, 4.614, 7.259], [3.032, 2.526, 6.526], [6.487, 8.022, 6.07], [5.645, 2.652, 6.008], [3.981, 6.196, 9.525], [9.346, 2.083, 5.982], [3.34, 6.514, 8.099], [2.411, 8.58, 6.073], [6.914, 4.845, 7.267], [9.515, 10.374, 11.516], [8.411, 7.38, 7.806], [0.677, 9.287, 9.811], [9.651, 1.283, 9.408], [0.554, 1.986, 9.826], [0.404, 7.352, 8.202], [8.251, 6.157, 5.483], [1.647, 2.975, 7.281], [6.047, 0.08, 5.917], [5.194, 5.384, 15.284], [5.942, 1.275, 8.253], [7.052, 3.386, 11.054], [10.173, 9.781, 5.658], [5.871, 10.442, 9.19], [8.738, 3.546, 5.499], [4.818, 0.216, 10.359], [0.667, 8.96, 8.223], [4.5, 2.074, 13.275], [1.449, 9.422, 12.465], [9.291, 4.982, 16.426], [5.468, 3.519, 11.429], [2.022, 4.46, 22.396], [9.019, 4.454, 22.402], [0.27, 0.319, 22.104], [0.276, 7.044, 23.497], [7.267, 8.632, 19.64], [2.23, 4.158, 20.308], [7.273, 5.569, 22.117], [7.842, 9.904, 16.035], [7.273, 0.32, 22.111], [5.525, 5.9, 23.928], [0.255, 3.04, 21.913], [3.772, 1.791, 23.497], [9.205, 2.272, 16.663], [2.02, 0.651, 23.914], [7.094, 9.854, 17.934], [5.519, 3.088, 23.881], [0.224, 9.008, 17.853], [2.03, 8.344, 23.86], [3.789, 8.293, 21.909], [0.266, 1.792, 23.496], [1.153, 3.809, 15.531], [3.78, 7.046, 23.496], [1.262, 6.094, 16.883], [9.026, 8.341, 23.874], [4.216, 9.194, 17.797], [2.026, 5.904, 23.92], [2.014, 3.09, 23.863], [5.526, 9.705, 22.392], [0.22, 8.445, 19.685], [9.022, 0.646, 23.922], [3.775, 0.32, 22.102], [5.53, 8.342, 23.872], [7.24, 2.917, 19.746], [5.268, 0.776, 14.52], [5.525, 4.455, 22.405], [5.717, 7.304, 19.671], [3.884, 2.993, 19.865], [3.584, 4.14, 18.073], [7.462, 3.144, 16.379], [5.517, 0.645, 23.92], [8.755, 1.709, 19.384], [5.474, 4.288, 20.203], [7.269, 1.792, 23.504], [3.439, 1.536, 18.589], [9.021, 9.705, 22.395], [6.09, 9.43, 15.153], [9.028, 5.898, 23.926], [3.78, 3.041, 21.916], [2.04, 9.233, 20.181], [3.777, 5.568, 22.112], [5.206, 0.552, 18.325], [6.416, 2.152, 17.72], [0.332, 6.447, 19.435], [8.695, 4.412, 20.25], [9.013, 3.089, 23.88], [7.268, 3.038, 21.919], [2.024, 9.71, 22.389], [8.331, 7.188, 18.797], [0.272, 5.566, 22.111], [3.892, 8.429, 19.689], [9.045, 9.415, 20.281], [10.349, 2.073, 18.259], [7.289, 4.436, 18.104], [4.426, 1.032, 16.23], [5.035, 6.435, 16.522], [1.892, 5.331, 18.706], [5.46, 9.74, 20.131], [0.27, 8.291, 21.911], [7.278, 7.046, 23.503], [9.138, 5.4, 18.618], [7.279, 8.29, 21.914], [7.104, 1.442, 15.162], [2.16, 8.74, 15.034], [1.225, 1.492, 16.98], [3.97, 9.796, 13.679], [0.276, 3.955, 18.42], [4.291, 8.367, 15.722], [2.989, 2.638, 16.539], [4.22, 4.093, 15.19], [3.313, 6.666, 19.01], [8.37, 6.33, 14.603], [8.447, 8.028, 15.779], [0.171, 1.718, 14.971], [0.198, 8.363, 15.912], [0.001, 6.342, 14.739], [4.056, 4.544, 12.808], [5.328, 5.648, 18.541], [5.569, 1.744, 20.015], [1.931, 0.85, 14.195], [3.67, 1.657, 11.417], [9.7, 10.277, 15.345]]}, "structure_after_r2SCAN": {"cell_angstrom": [10.5, 10.5, 29.0], "elements": "O O O O O O Si Si Si O O O Si O Si Si Si Si O O O O O Si O O O Si O O Si O O O Si O O O Si O O Si O O O O O Si Si O Si O O O O O Si O O Si O Si O Si Si Si O O Si O O O O Hf Hf O Hf Hf O O Hf O O O Hf O O O O O O O Hf O Hf O O O O O Hf Hf O O O Hf Hf Hf O Hf O Hf O O O Hf O Hf O O O O O Hf O O O O O Hf O O Hf O Hf O O O Hf O O Hf Hf O O O O O O Lu Lu O O Lu O Lu Lu O Gd Lu O O Gd O", "tags": "11001100000011010001100001110101101101101100000100001011100001010101011112222112122221212122212121222122211211112112121221211112221211111111221211111111111111111111", "positions_angstrom": [[8.607, 6.971, 12.502], [10.306, 2.838, 13.011], [2.245, 6.961, 5.858], [9.739, 0.756, 5.072], [1.258, 1.019, 10.881], [7.348, 10.279, 9.809], [4.377, 3.445, 6.64], [8.325, 4.834, 6.42], [2.793, 5.748, 6.787], [3.972, 4.904, 6.008], [1.731, 2.239, 8.71], [9.006, 8.667, 5.4], [0.498, 5.436, 15.639], [3.419, 6.138, 10.93], [6.05, 4.673, 8.648], [8.451, 0.754, 10.487], [5.438, 9.182, 6.476], [8.047, 7.608, 6.197], [8.058, 1.578, 6.843], [0.207, 3.439, 10.447], [4.857, 6.477, 13.894], [2.16, 9.079, 7.609], [0.265, 2.458, 6.648], [9.608, 6.411, 8.431], [4.755, 3.789, 8.2], [7.143, 3.86, 9.486], [2.26, 3.532, 12.039], [0.499, 10.073, 11.216], [3.973, 8.956, 5.801], [6.869, 4.987, 15.046], [6.451, 1.424, 6.72], [7.663, 1.966, 11.24], [0.118, 5.311, 12.1], [10.213, 9.863, 7.279], [9.147, 5.802, 11.566], [8.095, 4.544, 11.791], [1.187, 9.284, 5.201], [5.574, 6.076, 9.303], [2.393, 10.022, 13.634], [9.506, 5.06, 7.533], [9.307, 6.164, 9.981], [0.631, 3.77, 12.02], [5.422, 9.258, 8.119], [1.712, 4.614, 7.259], [3.032, 2.526, 6.526], [6.487, 8.022, 6.07], [5.645, 2.652, 6.008], [4.01, 6.336, 9.536], [9.346, 2.083, 5.982], [3.34, 6.514, 8.099], [2.411, 8.58, 6.073], [6.914, 4.845, 7.267], [9.429, 10.394, 11.515], [8.411, 7.38, 7.806], [0.616, 9.31, 9.796], [9.587, 1.339, 9.413], [0.513, 2.031, 9.794], [0.404, 7.352, 8.202], [8.251, 6.157, 5.483], [1.647, 2.975, 7.281], [6.047, 0.08, 5.917], [5.311, 5.595, 15.165], [5.942, 1.275, 8.253], [7.096, 3.502, 11.068], [10.173, 9.781, 5.658], [5.81, 10.466, 9.208], [8.738, 3.546, 5.499], [4.731, 0.23, 10.344], [0.667, 8.96, 8.223], [4.624, 2.365, 13.292], [1.374, 9.435, 12.418], [9.404, 5.28, 16.247], [5.548, 3.757, 11.434], [2.058, 4.663, 22.18], [9.055, 4.657, 22.186], [0.306, 0.522, 21.889], [0.311, 7.246, 23.282], [7.301, 8.819, 19.464], [2.267, 4.342, 20.111], [7.309, 5.772, 21.902], [7.872, 10.065, 15.863], [7.309, 0.523, 21.896], [5.56, 6.103, 23.713], [0.29, 3.243, 21.698], [3.807, 1.994, 23.282], [9.255, 2.551, 16.425], [2.056, 0.854, 23.699], [7.126, 10.037, 17.741], [5.555, 3.291, 23.666], [0.243, 9.136, 17.647], [2.066, 8.546, 23.645], [3.825, 8.496, 21.693], [0.302, 1.995, 23.281], [1.185, 4.025, 15.242], [3.816, 7.249, 23.281], [1.453, 6.245, 16.684], [9.062, 8.544, 23.659], [4.274, 9.39, 17.647], [2.062, 6.107, 23.705], [2.05, 3.293, 23.648], [5.561, 9.908, 22.177], [0.272, 8.644, 19.501], [9.058, 0.848, 23.706], [3.81, 0.523, 21.887], [5.566, 8.545, 23.656], [7.287, 3.129, 19.553], [5.337, 0.916, 14.373], [5.561, 4.658, 22.189], [5.738, 7.518, 19.492], [3.932, 3.188, 19.673], [3.635, 4.341, 17.924], [7.468, 3.309, 16.191], [5.552, 0.848, 23.704], [8.791, 1.952, 19.125], [5.52, 4.48, 20.014], [7.305, 1.995, 23.288], [3.508, 1.739, 18.385], [9.057, 9.908, 22.179], [6.06, 9.554, 15.028], [9.064, 6.101, 23.71], [3.815, 3.244, 21.7], [2.077, 9.433, 19.982], [3.813, 5.77, 21.897], [5.265, 0.749, 18.168], [6.447, 2.324, 17.524], [0.36, 6.662, 19.199], [8.723, 4.63, 20.041], [9.048, 3.292, 23.664], [7.303, 3.241, 21.703], [2.059, 9.912, 22.173], [8.3, 7.355, 18.611], [0.307, 5.769, 21.896], [3.935, 8.612, 19.527], [9.084, 9.604, 20.067], [10.386, 2.32, 18.027], [7.344, 4.603, 17.882], [4.458, 1.192, 16.04], [5.268, 6.66, 16.416], [1.936, 5.54, 18.524], [5.5, 9.945, 19.942], [0.305, 8.494, 21.696], [7.313, 7.248, 23.288], [9.172, 5.611, 18.412], [7.315, 8.493, 21.698], [7.149, 1.56, 15.018], [2.368, 8.999, 14.902], [1.281, 1.76, 16.766], [3.957, 10.209, 13.132], [0.314, 4.185, 18.216], [4.364, 8.488, 15.713], [3.095, 2.842, 16.404], [4.335, 4.304, 15.23], [3.365, 6.872, 18.807], [8.468, 6.532, 14.508], [8.549, 8.237, 15.644], [0.236, 1.909, 14.792], [0.289, 8.635, 15.68], [0.105, 6.644, 14.595], [4.03, 4.623, 12.769], [5.368, 5.838, 18.401], [5.622, 1.949, 19.818], [1.942, 1.032, 13.904], [3.511, 1.464, 11.668], [9.742, 10.495, 15.206]]}, "run_times": ["melt and quench of 2 cells with the learned potential PET-MAD, 64 runs (164 atoms): 4,223 to 5,994 s each on 4 vCPUs (AMD EPYC).", "r²SCAN relaxation in VASP, 128 runs (164 atoms): 2,207 to 19,687 s each on 16 vCPUs (AMD EPYC, Intel Xeon).", "HSE06 single point in VASP, 4 runs (164 atoms): 1,446 to 2,193 s each on 16 vCPUs (AMD EPYC)."]}